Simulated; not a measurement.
{"formula": "RbYbFeSe3", "space_group": "Cmcm", "property": "relaxed structure and formation energy", "method": {"name": "r²SCAN+rVV10", "program": "dft", "known_error": "On compounds with a large volume per atom in our tests, it missed measured formation enthalpies by 0.06 eV per atom and volumes by 1.7% on average. Its competing phases and elements may have used any of our builds. Put on one zero, their energies agreed within 0.13 meV per atom in nine of ten, but about one magnetic run in fifty ended in another state."}, "notes": ["The values with spin–orbit coupling rest on a further run, with no atom moved and the spins started along c. All the others leave it out.", "The hull is built from a list of measured and predicted phases of these elements, in the same method. Most of those were relaxed by a learned potential and then loosely by DFT, which in a few left the potential's cell as it was.", "In our tests the cohesive energies of 22 transition metals missed by 0.4 eV per atom on average, and a compound carries its elements' errors in proportion.", "A label such as Se1 counts that element's sites, in the structure's order.", "Our list of phases has no other structure of this formula, so none was compared.", "r²SCAN binds trivalent Yb too weakly, by about 0.6 eV for each Yb atom beyond its usual error, and divalent YbCl₂ by 0.4, in our tests against measurement. It also puts Yb's filled 4f levels too high, which narrows the gap of a compound of divalent Yb or closes it.", "Its gap is called direct or indirect in the zone of the magnetic cell, which is twice as large as the crystal's primitive cell and folds its bands.", "Its band edges weren't searched for again with spin–orbit coupling, so its gap with that may be too wide. Its two gaps alone don't show whether spin–orbit coupling has inverted the bands.", "r²SCAN's large moments can open a gap in a chalcogenide or pnictide of Fe, Co or Ni that is really a metal, as FeSe is, though a real gap may also be over twice as wide.", "r²SCAN+rVV10 can choose the wrong magnetic order, or give one to a crystal that really has none."], "caution": "Some of these results are doubtful; see the notes after them.", "structure": {"cell": {"a": 4.076, "b": 15.084, "c": 10.823}, "sites": [["Rb", "4c", 0, 0.26, 0.25], ["Yb", "4a", 0, 0, 0], ["Fe", "4c", 0, 0.5389, 0.25], ["Se", "4c", 0, 0.9446, 0.25], ["Se", "8f", 0, 0.3753, 0.5665]], "relaxed_in": "r²SCAN+rVV10", "before_relaxation": {"source": "a calculated one from the Open Quantum Materials Database", "space_group": "Cmcm", "cell": {"a": 4.185, "b": 15.339, "c": 11.198}, "sites": [["Rb", "4c", 0, 0.2607, 0.25], ["Yb", "4a", 0, 0, 0], ["Fe", "4c", 0, 0.5391, 0.25], ["Se", "4c", 0, 0.946, 0.25], ["Se", "8f", 0, 0.376, 0.5756]]}}, "values": {"formation_energy_eV_per_atom": -1.39, "energy_above_hull_meV_per_atom": 27, "cohesive_energy_eV_per_atom": 4.07, "band_gap_eV": 0.2, "gap_is_direct": false, "least_direct_gap_eV": 0.23, "density_g_per_cm3": 5.5, "volume_Å3_per_atom": 27.73, "magnetic_order": "antiferromagnetic", "kind_of_order_is_decided_in_this_method": true, "net_moment_μB_per_formula_unit": 0.0, "formation_energy_with_spin_orbit_eV_per_atom": -1.397, "band_gap_with_spin_orbit_eV": 0.12, "dimensions_of_bonding": 3, "is_polar": false, "nearest_neighbours_Å": {"Fe–Se": 2.37, "Yb–Se": 2.83, "Rb–Se": 3.45}, "neighbours": {"Rb": "8 Se (2 at 3.45, 4 at 3.50 and 2 at 3.84 Å)", "Yb": "6 Se (2 at 2.83 and 4 at 2.86 Å) [YbSe₆ octahedron]", "Fe": "4 Se (2 at 2.37 and 2 at 2.48 Å) [FeSe₄ tetrahedron]", "Se1": "2 Fe at 2.48 Å (110° apart), 2 Yb at 2.83 Å and 2 Rb at 3.45 Å", "Se2": "1 Fe at 2.37 Å, 2 Yb at 2.86 Å and 3 Rb (2 at 3.50 and 1 at 3.84 Å)"}, "shortest_distances_of_other_pairs_Å": {"Yb–Fe": 3.44, "Rb–Fe": 3.91}, "lowest_mixture_of_other_formulas": [{"formula": "RbYb3Se4", "space_group": "P6_3/mmc", "share_of_atoms": 0.444, "formation_energy_eV_per_atom": -2.132, "structure_is_by_analogy": true}, {"formula": "RbFe2Se3", "space_group": "Cmcm", "share_of_atoms": 0.333, "formation_energy_eV_per_atom": -0.786, "structure_is_from": "the Materials Project"}, {"formula": "RbFeSe2", "space_group": "C2/c", "share_of_atoms": 0.222, "formation_energy_eV_per_atom": -0.933, "structure_is_from": "the Materials Project"}], "energy_above_that_mixture_meV_per_atom": 27}, "notes_on_the_results": {"notes": ["DFT reaches this structure both by itself and after a learned potential has taken the relaxation's first steps. No distortion of lower symmetry was looked for, except any that an order of spins or orbitals brings, so the crystal may be unstable against one.", "Through its 6 Se, Yb shares edges with 2 Yb and 4 Fe, and corners with 2 Yb (Yb–Se–Yb 146°). Through its 4 Se, Fe shares edges with 4 Yb, and corners with 2 Fe (Fe–Se–Fe 110°). That count leaves out Rb.", "The formation energy is relative to bcc Rb, fcc Yb, ferromagnetic bcc Fe and trigonal Se.", "In its magnetic order, a distortion shifts atoms by up to 0.02 Å, which is averaged out in the structure that is given."]}, "run_times": {"relaxation_and_ground_state": ["The learned potential PET-OMat, first guess at the structure, which DFT may not use (12 atoms): 9 s on 4 vCPUs (AMD EPYC).", "r²SCAN+rVV10 single point, 2 runs (12 atoms): 17 s (144 k-points, light settings) and 30 s (48 k-points, spin-polarised) on 4 vCPUs (Intel Xeon).", "r²SCAN+rVV10 single point, 14 runs (spin-polarised): from 13 s (12 atoms, 144 k-points, light settings) to 69 s (24 atoms, 60 k-points) on 16 vCPUs (Intel Xeon), summing to 8.6 min.", "r²SCAN+rVV10 relaxation, 3 runs (spin-polarised): from 25 s (12 atoms, 81 k-points, 5 steps) to 2.8 min (24 atoms, 36 k-points, 10 steps) on 16 vCPUs (Intel Xeon), summing to 4.0 min.", "r²SCAN+rVV10 single point (12 atoms, 24 k-points, spin-polarised): 4.6 min on 4 vCPUs (Intel Xeon).", "r²SCAN+rVV10 single point with band energies, 3 runs (24 atoms, spin-polarised): from 48 s (20 k-points, bands at 13 k-points) to 4.2 min (60 k-points, bands at 99 k-points) on 16 vCPUs (Intel Xeon), summing to 7.2 min.", "r²SCAN+rVV10+SOC single point with band energies (24 atoms, 20 k-points, bands at 13 k-points): 94 s on 16 vCPUs (Intel Xeon).", "Together these used 6.1 vCPU-hours."]}}